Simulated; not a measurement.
{"formula": "ScAg3Al2", "space_group": "P6_3/mmc", "property": "relaxed structure and formation energy", "method": {"name": "r²SCAN", "program": "dft", "known_error": "On alloys and other crystals with few anions or none in our tests, it missed measured formation enthalpies by 0.05 eV per atom and volumes by 1.5% on average. Its competing phases and elements may have used any of our builds. Put on one zero, their energies agreed within 0.13 meV per atom in nine of ten, but about one magnetic run in fifty ended in another state."}, "notes": ["A learned potential took the relaxation's first steps, and DFT finished it. No distortion of lower symmetry was looked for, except any that an order of spins or orbitals brings, so the crystal may be unstable against one.", "The hull is built from a list of measured and predicted phases of these elements, in the same method. Most of those were relaxed by a learned potential and then loosely by DFT, which in a few left the potential's cell as it was.", "In our tests the cohesive energies of 22 transition metals missed by 0.4 eV per atom on average, and a compound carries its elements' errors in proportion.", "The states at the Fermi level are averaged over about 0.1 eV.", "A label such as Ag1 counts that element's sites, in the structure's order.", "The formation energy is relative to hcp Sc (ferromagnetic in r²SCAN, unlike the real metal; the moments lower that metal by about 40 meV per Sc atom), fcc Ag and fcc Al.", "Our list of phases has no other structure of this formula, so none was compared."], "structure": {"cell": {"a": 4.519, "c": 11.897}, "sites": [["Sc", "2b", 0, 0, 0.25], ["Ag", "2a", 0, 0, 0], ["Ag", "4f", "1/3", "2/3", 0.1194], ["Al", "4f", "1/3", "2/3", 0.6201]], "relaxed_in": "r²SCAN", "before_relaxation": {"source": "a calculated one from the Alexandria database", "space_group": "P6_3/mmc", "cell": {"a": 4.563, "c": 11.938}, "sites": [["Sc", "2b", 0, 0, 0.25], ["Ag", "2a", 0, 0, 0], ["Ag", "4f", "1/3", "2/3", 0.1207], ["Al", "4f", "1/3", "2/3", 0.6214]]}}, "values": {"formation_energy_eV_per_atom": -0.205, "energy_above_hull_meV_per_atom": 64, "cohesive_energy_eV_per_atom": 3.51, "band_gap_eV": 0.0, "states_at_fermi_level_per_eV_per_atom": 0.36, "unenhanced_sommerfeld_coefficient_mJ_per_K2_per_mol_of_atoms": 0.85, "density_g_per_cm3": 6.67, "volume_Å3_per_atom": 17.53, "magnetic_order": "none", "dimensions_of_bonding": 3, "is_polar": false, "nearest_neighbours_Å": {"Ag–Al": 2.61, "Ag–Ag": 2.97, "Sc–Ag": 2.97}, "neighbours": {"Sc": "8 Ag (2 at 2.97 and 6 at 3.04 Å) and 6 Al at 3.03 Å", "Ag1": "6 Ag at 2.97 Å, 2 Sc at 2.97 Å and 6 Al at 2.97 Å", "Ag2": "4 Al (3 at 2.61 and 1 at 2.85 Å), 4 Ag (3 at 2.97 and 1 at 3.11 Å) and 3 Sc at 3.04 Å", "Al": "7 Ag (3 at 2.61, 1 at 2.85 and 3 at 2.97 Å), 3 Sc at 3.03 Å and 1 Al at 3.09 Å"}, "lowest_mixture_of_other_formulas": [{"formula": "ScAg2Al", "space_group": "Fm-3m", "share_of_atoms": 0.467, "formation_energy_eV_per_atom": -0.327, "structure_is_from": "the Materials Project"}, {"formula": "Ag4Al", "space_group": "P2_13", "share_of_atoms": 0.333, "formation_energy_eV_per_atom": -0.062, "structure_is_by_analogy": true}, {"formula": "ScAl3", "space_group": "Pm-3m", "share_of_atoms": 0.2, "formation_energy_eV_per_atom": -0.481, "structure_is_from": "the Materials Project"}], "energy_above_that_mixture_meV_per_atom": 64}, "notes_on_the_results": {"notes": ["No lower state came from starting with parallel or opposed spins."]}, "run_times": {"relaxation_and_ground_state": ["The learned potential PET-MAD, first guess at the structure, which DFT may not use (12 atoms): 14 s on 4 vCPUs (AMD EPYC).", "r²SCAN single point, 8 runs (12 atoms): from 9 s (50 k-points, spin-polarised) to 19 s (605 k-points) on 4 vCPUs (AMD EPYC), summing to 98 s.", "r²SCAN single point, 3 runs (24 atoms, spin-polarised, light settings): from 13 s (128 k-points) to 17 s (96 k-points) on 16 vCPUs (AMD EPYC), summing to 46 s.", "r²SCAN relaxation (12 atoms, 256 k-points, 6 steps): 14 s on 16 vCPUs (AMD EPYC).", "r²SCAN single point with band energies (12 atoms, 324 k-points, bands at 120 k-points): 10 s on 16 vCPUs (AMD EPYC).", "Together these used 26 vCPU-minutes."]}}